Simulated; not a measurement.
{"formula": "MnFe2Sn3", "space_group": "Cmmm", "property": "plasma frequency and Fermi velocity", "method": {"name": "r²SCAN", "program": "The DFT code and BoltzTraP2 26.3.1", "known_error": "In our tests on 28 metals, its plasma frequencies missed the measured ones by 13% in the median and were mostly too high, most of all in the magnets Fe and FeSn, at 1.7 and 2.6 times the measured."}, "notes": ["BoltzTraP2 interpolated the bands from 806 irreducible k-points. The sums over the Fermi surface are at 300 K, without spin–orbit coupling. The plasma frequency is Drude's, unscreened. All electrons are taken to have one mean free path λ, which isn't calculated. Correlations that make electrons heavier are left out.", "These are the figures of the magnetic order that is given, and can change much with that order.", "The remaining notes are on the crystal's structure and ground state.", "r²SCAN puts the magnetic metals Cr, Fe and Co too low in energy beside many of their compounds, so one that has been made can seem unstable, most of all where that element is among its competing phases. r²SCAN puts grey tin, the reference for Sn, about 0.1 eV per atom too far below white tin, the metal (against the real difference in Mehl et al., arXiv:2010.07168). So a metal's formation energy can be about 0.1 eV too high for each Sn atom, as our fit to measured intermetallics also finds, with a wide scatter. That changes its energy above the hull only where elemental Sn is a competing phase.", "r²SCAN can give a metal moments that are too large, or that the real one lacks, and can choose the wrong order."], "values": {"plasma_frequency_eV": 4.34, "rms_fermi_velocity_1e5_m_per_s": 4.64, "resistivity_times_mean_free_path_1e-16_ohm_m2": 14.2, "lowest_plasma_frequency_eV": 4.01, "highest_plasma_frequency_eV": 4.79, "resistivity_times_mean_free_path_along_best_axis_1e-16_ohm_m2": 13.5, "resistivity_times_mean_free_path_along_worst_axis_1e-16_ohm_m2": 15.3, "spin_polarisation_of_current_percent": 50}, "structure": {"cell": {"a": 5.326, "b": 9.321, "c": 4.519}, "sites": [["Mn", "2a", 0, 0, 0], ["Fe", "4e", 0.25, 0.25, 0], ["Sn", "2b", 0.5, 0, 0], ["Sn", "4j", 0, 0.1681, 0.5]], "relaxed_in": "r²SCAN", "starting_structure": "a calculated one from the Open Quantum Materials Database"}, "ground_state": {"method": "r²SCAN", "program": "dft", "energy_above_hull_meV_per_atom": 40, "magnetic_order": "ferromagnetic"}, "notes_on_the_results": {"notes": ["The plasma frequency is 4.79 eV along c, 4.19 along a and 4.01 along b, with a root mean square of 4.34.", "The resistivity times λ is 13.5 × 10⁻¹⁶ Ω m² along c, 13.9 along b and 15.3 along a, with a harmonic mean of 14.2.", "The mean plasma frequency is 3.76 eV for the majority spin and 2.18 eV for the minority spin, which add in squares. In these sums the two spins have 0.26 and 0.37 states per eV and atom, with root-mean-square velocities of 6.26 and 3.03 × 10⁵ m/s. With one relaxation time, the current's spin polarisation is 50%, in favour of the majority spin."]}, "run_times": {"this_property": ["r²SCAN single point with band energies, 5 runs (6 atoms, 768 k-points, spin-polarised): from 10 s (bands at 125 k-points) to 26 s (bands at 806 k-points) on 16 vCPUs (AMD EPYC), summing to 95 s.", "BoltzTraP2, band interpolation and Boltzmann transport, 3 runs (6 atoms): from 13 s (11 bands, 125 irreducible k-points) to 19 s (12 bands, 806 irreducible k-points) on 4 vCPUs (Intel Xeon), summing to 48 s.", "Together these used 29 vCPU-minutes."]}}